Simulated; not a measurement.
{"formula": "Co2Al5", "space_group": "P6_3/mmc", "property": "relaxed structure and ground state", "method": {"name": "r²SCAN+D3", "program": "dft", "in_general": "The crystal is relaxed with density functional theory in a plane-wave PAW code, using r²SCAN+D3, with spin. That is r²SCAN, a meta-GGA functional, with the D3(BJ) correction for dispersion forces. DFT starts from a learned potential's guess (PET-MAD or PET-OMat) where that lies near the starting structure, and from the starting structure too where the guess goes far. A few collinear magnetic orders are tried wherever a moment survives, and the relaxation keeps the starting symmetry unless such an order lowers it. All this is at 0 K, for perfectly ordered crystals, without zero-point energy, spin–orbit coupling or a Hubbard U. D3 adds an attraction between pairs of atoms, whose strength goes by their elements and their numbers of neighbours. It is used with Becke–Johnson damping and without its three-body term. D4 has one, but its pair terms differ too, since they depend on charges and have other fitted numbers. In the binding between layers, chains or molecules, that difference outweighed the triples in about half of 38 crystals that we compared. For some elements the pairs' strength can change abruptly with the number of neighbours, which put steps of up to 75 meV per atom in the energies of their measured crystals as we scaled the cells. Such steps turned up with Cr, Mn, Fe, Co, Ni, Ge, Mo, Tc, Ru, Pd, In, Sn, W, Re, Tl and Pb, though seldom with some of them.", "caveats": ["r²SCAN puts the magnetic metals Cr, Fe and Co too low in energy beside many of their compounds, so one that has been made can seem unstable, most of all where that element is among its competing phases. In our tests, the formation energies of CoSb, Co₂P, Zr₂Co, HfCo₂, FeGe, FeSi and Cr₃Si lay about 0.1 to 0.2 eV per atom above measured ones, but those of Pt's alloys with Cr or Fe (CrPt₃, FePt, FePt₃ and Fe₃Pt) lay about as far below."]}, "notes": ["r²SCAN puts the magnetic metals Cr, Fe and Co too low in energy beside many of their compounds, so one that has been made can seem unstable, most of all where that element is among its competing phases. In our tests, the formation energies of CoSb, Co₂P, Zr₂Co, HfCo₂, FeGe, FeSi and Cr₃Si lay about 0.1 to 0.2 eV per atom above measured ones, but those of Pt's alloys with Cr or Fe (CrPt₃, FePt, FePt₃ and Fe₃Pt) lay about as far below.", "The dispersion term of r²SCAN+D3 can change abruptly with an atom's number of neighbours. As we scaled measured crystals' cells, this put steps of up to 15 meV per atom in the energies of some with Co. We didn't check this crystal or its elements' references for such a step. One could make its cell and energy wrong."], "structure": {"cell": {"a": 7.572, "c": 7.482}, "sites": [["Co", "2c", "1/3", "2/3", 0.25], ["Co", "6h", 0.8734, 0.7468, 0.25], ["Al", "2a", 0, 0, 0], ["Al", "6h", 0.5322, 0.0644, 0.25], ["Al", "12k", 0.1941, 0.3882, 0.0605]], "relaxed_in": "r²SCAN+D3", "starting_structure": "a measured one from the Crystallography Open Database", "before_relaxation": {"space_group": "P6_3/mmc", "cell": {"a": 7.656, "c": 7.539}, "sites": [["Co", "2c", "1/3", "2/3", 0.25], ["Co", "6h", 0.872, 0.744, 0.25], ["Al", "2a", 0, 0, 0], ["Al", "6h", 0.533, 0.066, 0.25], ["Al", "12k", 0.196, 0.392, 0.061]]}}, "values": {"volume_Å3_per_atom": 13.27, "density_g_per_cm3": 4.52, "formation_energy_eV_per_atom": -0.418, "band_gap_eV": 0.0, "magnetic_order": "none"}, "measured": ["Measured at an unlisted temperature: a = 7.656 Å and c = 7.539 Å (Bradley and Cheng, Zeitschrift für Kristallographie, 1938; COD 1010445). Cells that old were often given in kX units, and so may be 0.2% too short. The relaxed volume is 2.9% smaller. In the measured cell, the relaxed fractional coordinates put every atom within 0.03 Å of its measured place."], "notes_on_the_results": {"notes": ["Relaxed Co₂Al₅: space group P6_3/mmc, 28 atoms in the primitive cell, 13.27 Å³ per atom, 4.52 g/cm³", "Neighbours: Co1 has 9 Al (6 at 2.31 and 3 at 2.61 Å). Co2 has 10 Al at 2.38 to 2.65 Å and 2 Co at 2.88 Å [icosahedron]. Al1 has 6 Co at 2.50 Å and 6 Al at 2.59 Å [icosahedron]. Al2 has 3 Co (2 at 2.38 and 1 at 2.61 Å) and 10 Al (4 at 2.72, 4 at 2.94 and 2 at 3.06 Å). Al3 has 4 Co (1 at 2.31, 1 at 2.49 and 2 at 2.65 Å) and 8 Al at 2.59 to 2.94 Å.", "Formation energy: −0.418 eV per atom, from ferromagnetic fcc Co (space group Fm-3m; r²SCAN+D3 puts this form 24 meV per atom lower than hcp Co) and fcc Al (space group Fm-3m).", "Magnetism: no moments. No lower state came from starting with parallel or opposed spins.", "Band gap (r²SCAN+D3): none, so it is a metal. The density of states at the Fermi level, averaged over about 0.1 eV, is 0.12 per eV per atom."]}, "run_times": {"this_calculation": ["The learned potential PET-OMat, first guess at the structure, which DFT may not use (28 atoms): 12 s on 4 vCPUs (AMD EPYC).", "r²SCAN+D3 single point, 2 runs (28 atoms): 20 s (5×5×5 k-mesh, light settings) and 48 s (3×3×3 k-mesh, spin-polarised) on 4 vCPUs (Intel Xeon).", "r²SCAN+D3 single point, 9 runs: from 7 s (28 atoms, 5×5×5 k-mesh, spin-polarised, light settings) to 56 s (56 atoms, 90 k-points, spin-polarised, light settings) on 16 vCPUs (AMD EPYC), summing to 2.8 min.", "r²SCAN+D3 relaxation (28 atoms, 5×5×5 k-mesh, 7 steps): 21 s on 16 vCPUs (AMD EPYC).", "r²SCAN+D3 single point with band energies (28 atoms, 162 k-points, bands at 80 k-points): 13 s on 16 vCPUs (AMD EPYC).", "s-dftd3, D3 dispersion energies at several volumes (28 atoms): 1 s on 4 vCPUs (Intel Xeon).", "Together these used 60 vCPU-minutes."]}}